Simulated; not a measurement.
{"material": "amorphous AlTaO₄ on Ge", "family": "amorphous insulators on silicon, germanium and other cubic channels", "design": {"channel": "Ge", "host": "Ta", "guest": "Al", "share": 0.5, "nitrogen": 0}, "what": "one periodic stack of amorphous AlTaO₄ and Ge(001), with two interfaces", "formula": "Al22Ta22Ge88O104", "method": "A stack is periodic, with two abrupt interfaces on Ge(001), and has no native oxide, interlayer, hydrogen or fixed charge. The insulator has just enough extra anions to take the electrons of the faces' cut bonds. The insulator was melted and quenched between the faces by the learned potential PET-MAD, with every mass set to 25 u, under restraints that keep the channel whole, its back bonds free of anions, the anions apart and the film unpolarised. Then r²SCAN relaxed it for up to about eight steps at one k-point, with the channel's inner planes held, and lined up the two sides by the potentials at their atoms. The insulator's edges are medians over 6 cells of the glass alone, which PET-MAD quenched and r²SCAN relaxed. They are from PBE0 with 1/ε∞ of exact exchange, in one snapshot of PET-MAD's zero-point and 300 K vibrations. The channel's edges are HSE06's at r²SCAN's lattice, with the valence edge raised as spin–orbit coupling raises r²SCAN's. The code is our DFT code, but for the channel's lattice and spin–orbit shift and the glass's ε∞, which are VASP's.", "check_against_measurements": {"summary": "This method failed its check, against internal photoemission from one group on 12 channels and photoemission from seven groups on silicon. Between channels, a change in the insulator's conduction edge over the channel's valence edge was 0.68 eV off (root mean square), where 0.5 was allowed and predicting no change gives 0.70. A change of insulator was 0.69 eV off for electrons, against 0.64, and 0.87 for holes, against 0.92. Without silica, both were about twice as far off as predicting no change. Against internal photoemission, the conduction edges of insulators other than silica lay 0.5 eV too low on silicon, on average, and 0.5 eV too high on germanium. Barriers for holes were 0.7 eV too high on average, and Al₂O₃'s and HfO₂'s on silicon 0.9 to 2.3 eV too high. Nine of the alloy channels weren't compared, SiGe among them. The channel's gap, which the barrier for electrons subtracts, is unchecked, as are the density, the permittivity and the bonds.", "properties": {}}, "caveats": ["The potential feels no long-range field, and it sets where the ions near the interface end up, and so the interface's dipole. Melting eight pairs again in r²SCAN moved their mean barriers by up to 0.7 eV, and the standard errors leave that out.", "A stack has a gap if r²SCAN gives it over 0.3 eV at its one k-point. The others are averaged in, and the mean is unsound if they are the majority.", "By our own rule, a cell is partly crystallised if its cations' strongest Bragg peak is over half a perfect crystal's. Glassy ones have 0.15 to 0.4 of it, and some lie between.", "The hybrid's gaps of these glasses can miss those of real films by about 2 eV either way. Silica's is 9.9 eV against a measured 8.9 (Afanas'ev and Stesmans, 2000)."], "against_photoemission": "This very pair wasn't compared. In the check's Al₂O₃ on Ge, the insulator's conduction edge over the channel's valence edge is 0.58 eV above one group's measured value, and the barrier for holes is 0.48 eV above what follows from that group's gap of the insulator. This design may miss by another amount.", "this_stack": {"electron_barrier_ev": 3.104, "hole_barrier_ev": 2.64, "r2scan_gap_at_one_k_point_ev": 0.211}, "mean_of_all_stacks": {"electron_barrier_ev": 2.208, "hole_barrier_ev": 3.535, "percent_with_a_gap": 80.0}, "partly_crystallised": false, "strongest_bragg_peak_of_the_cations": 0.173, "mean_atom_of_the_channel_faces": {"bonds_to_insulator_anions": 1.875, "bonds_to_insulator_cations": 0.0, "bonds_along_the_face": 0.125, "share_with_under_four_bonds": 0.062}, "largest_force_left_ev_angstrom": 0.06, "quench_ps": 14.1, "structure_from_learned_potential": {"lattice_angstrom": [[11.361, 0.0, 0.0], [0.0, 11.361, 0.0], [0.0, 0.0, 32.474]], "sites_fractional": [["Ge", 0.0241, 0.0329, 0.4361], ["Ge", 0.2368, 0.2376, 0.435], ["Ge", 0.9785, 0.4856, 0.4418], ["Ge", 0.278, 0.7733, 0.44], ["Ge", 0.4787, 0.989, 0.4373], ["Ge", 0.766, 0.265, 0.4503], ["Ge", 0.528, 0.5229, 0.4358], ["Ge", 0.732, 0.7349, 0.4425], ["Ge", 0.1218, 0.3832, 0.3954], ["Ge", 0.3759, 0.1265, 0.3916], ["Ge", 0.1295, 0.8775, 0.3965], ["Ge", 0.3808, 0.6325, 0.3945], ["Ge", 0.6374, 0.373, 0.3959], ["Ge", 0.872, 0.1375, 0.3961], ["Ge", 0.6278, 0.8777, 0.3966], ["Ge", 0.8726, 0.6274, 0.3968], ["Ge", 0.0019, 0.2535, 0.3507], ["Ge", 0.249, 0.9998, 0.3498], ["Ge", 0.0015, 0.7515, 0.353], ["Ge", 0.2527, 0.5043, 0.3521], ["Ge", 0.5049, 0.2547, 0.3514], ["Ge", 0.7532, 0.0032, 0.3526], ["Ge", 0.5049, 0.7546, 0.3504], ["Ge", 0.7527, 0.5029, 0.3507], ["Ge", 0.125, 0.125, 0.3061], ["Ge", 0.375, 0.375, 0.3061], ["Ge", 0.125, 0.625, 0.3061], ["Ge", 0.375, 0.875, 0.3061], ["Ge", 0.625, 0.125, 0.3061], ["Ge", 0.875, 0.375, 0.3061], ["Ge", 0.625, 0.625, 0.3061], ["Ge", 0.875, 0.875, 0.3061], ["Ge", 0.0, 0.0, 0.2624], ["Ge", 0.25, 0.25, 0.2624], ["Ge", 0.0, 0.5, 0.2624], ["Ge", 0.25, 0.75, 0.2624], ["Ge", 0.5, 0.0, 0.2624], ["Ge", 0.75, 0.25, 0.2624], ["Ge", 0.5, 0.5, 0.2624], ["Ge", 0.75, 0.75, 0.2624], ["Ge", 0.125, 0.375, 0.2187], ["Ge", 0.375, 0.125, 0.2187], ["Ge", 0.125, 0.875, 0.2187], ["Ge", 0.375, 0.625, 0.2187], ["Ge", 0.625, 0.375, 0.2187], ["Ge", 0.875, 0.125, 0.2187], ["Ge", 0.625, 0.875, 0.2187], ["Ge", 0.875, 0.625, 0.2187], ["Ge", 0.0, 0.25, 0.1749], ["Ge", 0.25, 0.0, 0.1749], ["Ge", 0.0, 0.75, 0.1749], ["Ge", 0.25, 0.5, 0.1749], ["Ge", 0.5, 0.25, 0.1749], ["Ge", 0.75, 0.0, 0.1749], ["Ge", 0.5, 0.75, 0.1749], ["Ge", 0.75, 0.5, 0.1749], ["Ge", 0.125, 0.125, 0.1312], ["Ge", 0.375, 0.375, 0.1312], ["Ge", 0.125, 0.625, 0.1312], ["Ge", 0.375, 0.875, 0.1312], ["Ge", 0.625, 0.125, 0.1312], ["Ge", 0.875, 0.375, 0.1312], ["Ge", 0.625, 0.625, 0.1312], ["Ge", 0.875, 0.875, 0.1312], ["Ge", 0.9999, 0.0021, 0.0907], ["Ge", 0.2461, 0.2547, 0.0887], ["Ge", 0.0074, 0.4918, 0.0858], ["Ge", 0.25, 0.7518, 0.0857], ["Ge", 0.4966, 0.0053, 0.0878], ["Ge", 0.7452, 0.2526, 0.088], ["Ge", 0.4984, 0.5034, 0.0893], ["Ge", 0.7541, 0.7433, 0.0876], ["Ge", 0.1206, 0.3587, 0.0399], ["Ge", 0.3802, 0.1455, 0.0463], ["Ge", 0.1281, 0.8909, 0.0462], ["Ge", 0.3727, 0.6178, 0.0435], ["Ge", 0.615, 0.3756, 0.0457], ["Ge", 0.8745, 0.1246, 0.0495], ["Ge", 0.6149, 0.867, 0.0499], ["Ge", 0.8824, 0.6141, 0.0433], ["Ge", 0.9864, 0.2217, 0.9925], ["Ge", 0.2508, 0.0298, 0.0047], ["Ge", 0.98, 0.7803, 0.0085], ["Ge", 0.2732, 0.4695, 0.0001], ["Ge", 0.4504, 0.3089, 0.0006], ["Ge", 0.7586, 0.9773, 0.0124], ["Ge", 0.531, 0.7179, 0.005], ["Ge", 0.7418, 0.4947, 0.0014], ["O", 0.0335, 0.2144, 0.6573], ["O", 0.0943, 0.6984, 0.8923], ["O", 0.2624, 0.9135, 0.6259], ["O", 0.5275, 0.3805, 0.7791], ["O", 0.7302, 0.4497, 0.9463], ["O", 0.8794, 0.3732, 0.458], ["O", 0.724, 0.6302, 0.6655], ["Ta", 0.4018, 0.3573, 0.5185], ["O", 0.4322, 0.0963, 0.6352], ["O", 0.7002, 0.0266, 0.683], ["Ta", 0.3703, 0.2094, 0.6709], ["O", 0.2661, 0.7347, 0.7901], ["O", 0.1257, 0.5164, 0.7427], ["O", 0.8277, 0.7987, 0.6445], ["Al", 0.0341, 0.6279, 0.7326], ["Al", 0.1126, 0.6533, 0.5128], ["Al", 0.2586, 0.4599, 0.7528], ["O", 0.0939, 0.526, 0.8381], ["Ta", 0.7041, 0.0901, 0.8188], ["O", 0.7038, 0.0216, 0.9632], ["O", 0.8133, 0.2176, 0.9173], ["O", 0.5243, 0.0787, 0.4783], ["O", 0.1728, 0.1324, 0.9736], ["O", 0.7081, 0.7183, 0.5747], ["Ta", 0.8202, 0.0559, 0.9238], ["Al", 0.7924, 0.485, 0.7533], ["O", 0.4767, 0.4632, 0.4833], ["Ta", 0.0308, 0.9333, 0.5367], ["Ta", 0.5719, 0.9994, 0.6507], ["Al", 0.2102, 0.43, 0.848], ["O", 0.5303, 0.0487, 0.8239], ["O", 0.5089, 0.5307, 0.6706], ["O", 0.3894, 0.9024, 0.7739], ["O", 0.223, 0.8932, 0.9271], ["O", 0.6921, 0.4094, 0.7184], ["O", 0.0388, 0.2847, 0.9417], ["O", 0.5189, 0.5829, 0.8292], ["O", 0.3441, 0.4881, 0.8711], ["Al", 0.088, 0.616, 0.9389], ["Ta", 0.0595, 0.2293, 0.6014], ["O", 0.1531, 0.6123, 0.5604], ["O", 0.0239, 0.7242, 0.6882], ["Ta", 0.6894, 0.632, 0.8369], ["O", 0.1866, 0.9641, 0.5446], ["O", 0.7279, 0.1456, 0.5319], ["O", 0.2918, 0.2843, 0.4838], ["O", 0.3303, 0.4368, 0.56], ["O", 0.2962, 0.4109, 0.8024], ["O", 0.4852, 0.0097, 0.7056], ["O", 0.3537, 0.5771, 0.7309], ["Al", 0.9702, 0.0857, 0.6754], ["O", 0.1647, 0.3035, 0.8736], ["O", 0.2141, 0.5482, 0.9582], ["O", 0.3197, 0.1417, 0.9071], ["O", 0.0498, 0.7557, 0.9608], ["O", 0.8525, 0.8605, 0.997], ["Ta", 0.2345, 0.898, 0.8065], ["O", 0.6321, 0.6612, 0.89], ["O", 0.8714, 0.3344, 0.989], ["O", 0.8591, 0.1034, 0.799], ["O", 0.5078, 0.7821, 0.9569], ["O", 0.6779, 0.7677, 0.8089], ["O", 0.5802, 0.8418, 0.6387], ["Ta", 0.4613, 0.3898, 0.8304], ["O", 0.0269, 0.7807, 0.52], ["O", 0.0864, 0.2147, 0.7624], ["O", 0.8653, 0.6584, 0.8499], ["O", 0.8655, 0.3369, 0.7737], ["O", 0.203, 0.1475, 0.5988], ["O", 0.1104, 0.3793, 0.5928], ["O", 0.6223, 0.9225, 0.5329], ["Ta", 0.1434, 0.8455, 0.6566], ["Al", 0.6369, 0.5494, 0.6992], ["Al", 0.9003, 0.8931, 0.6142], ["O", 0.2328, 0.6956, 0.4818], ["O", 0.6211, 0.1661, 0.7619], ["Al", 0.2068, 0.1328, 0.7493], ["O", 0.7511, 0.4917, 0.8086], ["O", 0.0173, 0.7059, 0.78], ["O", 0.9789, 0.9933, 0.4856], ["Al", 0.2815, 0.0168, 0.5847], ["O", 0.7848, 0.7867, 0.4883], ["O", 0.6788, 0.6148, 0.7468], ["Ta", 0.8916, 0.3772, 0.9273], ["Ta", 0.1652, 0.1783, 0.9113], ["O", 0.7956, 0.8224, 0.7248], ["O", 0.0872, 0.0491, 0.8894], ["O", 0.4804, 0.9844, 0.9013], ["O", 0.0916, 0.8482, 0.8419], ["O", 0.4874, 0.5296, 0.9404], ["O", 0.3547, 0.3452, 0.637], ["O", 0.9409, 0.0864, 0.9659], ["O", 0.889, 0.5771, 0.7239], ["O", 0.5236, 0.7681, 0.731], ["O", 0.6693, 0.9586, 0.7672], ["Ta", 0.4889, 0.046, 0.7621], ["Al", 0.6677, 0.7751, 0.7543], ["O", 0.8836, 0.3886, 0.87], ["O", 0.5723, 0.4207, 0.8763], ["Ta", 0.3644, 0.7457, 0.7406], ["Al", 0.5939, 0.3027, 0.7386], ["Al", 0.4185, 0.0894, 0.8645], ["O", 0.358, 0.1413, 0.7681], ["O", 0.5048, 0.2559, 0.6982], ["Al", 0.8077, 0.3534, 0.825], ["O", 0.3791, 0.8833, 0.4579], ["O", 0.2536, 0.5595, 0.6369], ["Al", 0.8546, 0.7092, 0.6897], ["Al", 0.2079, 0.5005, 0.5874], ["O", 0.3683, 0.9467, 0.984], ["O", 0.4183, 0.0317, 0.5598], ["O", 0.8723, 0.2607, 0.5966], ["O", 0.2647, 0.7924, 0.6987], ["Ta", 0.3953, 0.8784, 0.9298], ["Ta", 0.3546, 0.4811, 0.6716], ["O", 0.9704, 0.5195, 0.9381], ["O", 0.4314, 0.2415, 0.8478], ["O", 0.7437, 0.0261, 0.8711], ["O", 0.1357, 0.1322, 0.4524], ["O", 0.6525, 0.0718, 0.6017], ["Ta", 0.5608, 0.0714, 0.5364], ["O", 0.9874, 0.1029, 0.5625], ["O", 0.507, 0.2515, 0.5391], ["O", 0.8523, 0.9212, 0.5625], ["O", 0.3778, 0.7399, 0.8925], ["O", 0.9186, 0.9116, 0.9127], ["O", 0.3041, 0.9925, 0.8448], ["O", 0.884, 0.0369, 0.6331], ["O", 0.3017, 0.3677, 0.7119], ["Al", 0.737, 0.8213, 0.5379], ["O", 0.8921, 0.092, 0.7221], ["Al", 0.7756, 0.9816, 0.727], ["Ta", 0.4668, 0.6022, 0.8888], ["Al", 0.692, 0.7354, 0.6263], ["O", 0.0722, 0.9693, 0.681], ["O", 0.5275, 0.2858, 0.9548], ["Ta", 0.0218, 0.671, 0.8351], ["Ta", 0.0749, 0.875, 0.9022], ["Al", 0.937, 0.1952, 0.7637], ["O", 0.6549, 0.6285, 0.999], ["O", 0.2463, 0.1364, 0.697], ["O", 0.6249, 0.6281, 0.4571], ["O", 0.7006, 0.2464, 0.8348], ["O", 0.0457, 0.8538, 0.6065], ["O", 0.1665, 0.9888, 0.7677], ["Al", 0.5834, 0.4082, 0.9294], ["O", 0.0359, 0.5437, 0.4856], ["Ta", 0.8154, 0.1198, 0.5793]]}, "structure_after_r2scan": {"lattice_angstrom": [[11.361, 0.0, 0.0], [0.0, 11.361, 0.0], [0.0, 0.0, 32.474]], "sites_fractional": [["Ge", 0.0228, 0.024, 0.4343], ["Ge", 0.2343, 0.2296, 0.4348], ["Ge", 0.9825, 0.4784, 0.4418], ["Ge", 0.2791, 0.7686, 0.4385], ["Ge", 0.4789, 0.9843, 0.435], ["Ge", 0.7667, 0.2612, 0.4498], ["Ge", 0.5249, 0.5154, 0.433], ["Ge", 0.7318, 0.7271, 0.4408], ["Ge", 0.1232, 0.3774, 0.3945], ["Ge", 0.3745, 0.1231, 0.3906], ["Ge", 0.13, 0.8725, 0.3946], ["Ge", 0.3785, 0.6274, 0.3924], ["Ge", 0.6359, 0.3664, 0.3943], ["Ge", 0.8702, 0.1315, 0.3954], ["Ge", 0.6289, 0.8737, 0.3957], ["Ge", 0.8759, 0.6221, 0.3963], ["Ge", 0.999, 0.2512, 0.3511], ["Ge", 0.2477, 0.9981, 0.3494], ["Ge", 0.0001, 0.7488, 0.3519], ["Ge", 0.2502, 0.501, 0.3509], ["Ge", 0.5026, 0.2517, 0.3504], ["Ge", 0.7513, 0.0011, 0.3516], ["Ge", 0.5042, 0.7522, 0.3503], ["Ge", 0.7523, 0.4995, 0.3511], ["Ge", 0.125, 0.125, 0.3061], ["Ge", 0.375, 0.375, 0.3061], ["Ge", 0.125, 0.625, 0.3061], ["Ge", 0.375, 0.875, 0.3061], ["Ge", 0.625, 0.125, 0.3061], ["Ge", 0.875, 0.375, 0.3061], ["Ge", 0.625, 0.625, 0.3061], ["Ge", 0.875, 0.875, 0.3061], ["Ge", 0.0, 0.0, 0.2624], ["Ge", 0.25, 0.25, 0.2624], ["Ge", 0.0, 0.5, 0.2624], ["Ge", 0.25, 0.75, 0.2624], ["Ge", 0.5, 0.0, 0.2624], ["Ge", 0.75, 0.25, 0.2624], ["Ge", 0.5, 0.5, 0.2624], ["Ge", 0.75, 0.75, 0.2624], ["Ge", 0.125, 0.375, 0.2187], ["Ge", 0.375, 0.125, 0.2187], ["Ge", 0.125, 0.875, 0.2187], ["Ge", 0.375, 0.625, 0.2187], ["Ge", 0.625, 0.375, 0.2187], ["Ge", 0.875, 0.125, 0.2187], ["Ge", 0.625, 0.875, 0.2187], ["Ge", 0.875, 0.625, 0.2187], ["Ge", 0.0, 0.25, 0.1749], ["Ge", 0.25, 0.0, 0.1749], ["Ge", 0.0, 0.75, 0.1749], ["Ge", 0.25, 0.5, 0.1749], ["Ge", 0.5, 0.25, 0.1749], ["Ge", 0.75, 0.0, 0.1749], ["Ge", 0.5, 0.75, 0.1749], ["Ge", 0.75, 0.5, 0.1749], ["Ge", 0.125, 0.125, 0.1312], ["Ge", 0.375, 0.375, 0.1312], ["Ge", 0.125, 0.625, 0.1312], ["Ge", 0.375, 0.875, 0.1312], ["Ge", 0.625, 0.125, 0.1312], ["Ge", 0.875, 0.375, 0.1312], ["Ge", 0.625, 0.625, 0.1312], ["Ge", 0.875, 0.875, 0.1312], ["Ge", 0.0004, 0.0022, 0.0892], ["Ge", 0.2465, 0.2534, 0.088], ["Ge", 0.0041, 0.4916, 0.0849], ["Ge", 0.2494, 0.7527, 0.0852], ["Ge", 0.4965, 0.0051, 0.0873], ["Ge", 0.7456, 0.2534, 0.0869], ["Ge", 0.4976, 0.5039, 0.088], ["Ge", 0.7539, 0.7433, 0.0868], ["Ge", 0.1181, 0.3571, 0.0389], ["Ge", 0.3787, 0.1427, 0.0443], ["Ge", 0.1278, 0.8902, 0.0434], ["Ge", 0.3694, 0.6187, 0.0413], ["Ge", 0.6122, 0.3731, 0.0438], ["Ge", 0.8721, 0.1235, 0.0473], ["Ge", 0.6147, 0.8671, 0.0479], ["Ge", 0.8796, 0.6132, 0.0405], ["Ge", 0.991, 0.2177, 0.9877], ["Ge", 0.2497, 0.03, 0.0013], ["Ge", 0.9798, 0.7789, 0.0057], ["Ge", 0.2688, 0.469, 0.9978], ["Ge", 0.4477, 0.3072, 0.9984], ["Ge", 0.7585, 0.9753, 0.0092], ["Ge", 0.5284, 0.719, 0.0024], ["Ge", 0.7327, 0.4967, 0.9987], ["O", 0.04, 0.2086, 0.6464], ["O", 0.0793, 0.6908, 0.8877], ["O", 0.2548, 0.9056, 0.6193], ["O", 0.5169, 0.3774, 0.7736], ["O", 0.7236, 0.4423, 0.9439], ["O", 0.8777, 0.37, 0.4562], ["O", 0.7141, 0.6394, 0.6697], ["Ta", 0.4059, 0.346, 0.5166], ["O", 0.4338, 0.0931, 0.6267], ["O", 0.6967, 0.0235, 0.6801], ["Ta", 0.3756, 0.189, 0.6695], ["O", 0.2752, 0.7277, 0.786], ["O", 0.1131, 0.5012, 0.7357], ["O", 0.8221, 0.799, 0.6426], ["Al", 0.0327, 0.6226, 0.7275], ["Al", 0.1201, 0.642, 0.5115], ["Al", 0.2481, 0.4512, 0.7472], ["O", 0.0856, 0.5217, 0.8316], ["Ta", 0.6939, 0.0764, 0.8146], ["O", 0.7042, 0.0193, 0.9597], ["O", 0.8139, 0.2119, 0.9127], ["O", 0.5271, 0.0779, 0.4741], ["O", 0.1702, 0.1317, 0.9696], ["O", 0.7014, 0.7139, 0.5751], ["Ta", 0.8202, 0.0511, 0.9201], ["Al", 0.8116, 0.461, 0.7502], ["O", 0.4803, 0.4473, 0.4794], ["Ta", 0.028, 0.9124, 0.5332], ["Ta", 0.5749, 0.0022, 0.6448], ["Al", 0.2025, 0.4277, 0.8431], ["O", 0.5258, 0.0442, 0.819], ["O", 0.5127, 0.5209, 0.6722], ["O", 0.385, 0.8998, 0.7646], ["O", 0.223, 0.8843, 0.921], ["O", 0.6941, 0.4125, 0.7185], ["O", 0.0379, 0.2841, 0.9376], ["O", 0.509, 0.5721, 0.821], ["O", 0.3374, 0.4857, 0.8652], ["Al", 0.0799, 0.613, 0.9356], ["Ta", 0.0637, 0.2239, 0.5908], ["O", 0.1628, 0.6118, 0.5599], ["O", 0.0166, 0.7183, 0.6832], ["Ta", 0.6787, 0.6293, 0.8212], ["O", 0.1841, 0.943, 0.538], ["O", 0.7311, 0.1349, 0.523], ["O", 0.291, 0.275, 0.483], ["O", 0.3391, 0.434, 0.5566], ["O", 0.2853, 0.4045, 0.7971], ["O", 0.4733, 0.033, 0.6973], ["O", 0.3428, 0.5684, 0.7258], ["Al", 0.9708, 0.0849, 0.6658], ["O", 0.1595, 0.2993, 0.8684], ["O", 0.2054, 0.546, 0.9562], ["O", 0.3145, 0.1366, 0.9019], ["O", 0.0483, 0.7548, 0.9571], ["O", 0.8524, 0.859, 0.9941], ["Ta", 0.2321, 0.8884, 0.801], ["O", 0.6324, 0.6467, 0.8775], ["O", 0.8702, 0.3236, 0.9859], ["O", 0.8321, 0.0635, 0.7793], ["O", 0.5069, 0.7828, 0.9539], ["O", 0.6616, 0.7824, 0.806], ["O", 0.5746, 0.8439, 0.6352], ["Ta", 0.4499, 0.3852, 0.825], ["O", 0.0239, 0.7622, 0.5139], ["O", 0.0789, 0.1956, 0.7589], ["O", 0.8578, 0.6598, 0.8346], ["O", 0.8706, 0.3191, 0.7711], ["O", 0.2036, 0.1385, 0.5864], ["O", 0.1162, 0.3739, 0.583], ["O", 0.6204, 0.9115, 0.526], ["Ta", 0.1381, 0.837, 0.6508], ["Al", 0.6312, 0.5556, 0.7043], ["Al", 0.8932, 0.8873, 0.6099], ["O", 0.2374, 0.6864, 0.4795], ["O", 0.6132, 0.1642, 0.7576], ["Al", 0.1998, 0.1197, 0.7431], ["O", 0.7546, 0.4784, 0.8019], ["O", 0.0357, 0.7079, 0.7734], ["O", 0.9726, 0.9734, 0.4814], ["Al", 0.278, 0.0043, 0.5771], ["O", 0.7841, 0.7658, 0.488], ["O", 0.6654, 0.6248, 0.7529], ["Ta", 0.8854, 0.3746, 0.9252], ["Ta", 0.1607, 0.1752, 0.9067], ["O", 0.7938, 0.8284, 0.7244], ["O", 0.084, 0.0447, 0.8854], ["O", 0.4786, 0.983, 0.8959], ["O", 0.0919, 0.8423, 0.8378], ["O", 0.4866, 0.5291, 0.934], ["O", 0.3569, 0.322, 0.6333], ["O", 0.9403, 0.0825, 0.9628], ["O", 0.8829, 0.5776, 0.7239], ["O", 0.5177, 0.7601, 0.7221], ["O", 0.6417, 0.9522, 0.7576], ["Ta", 0.4804, 0.0443, 0.7563], ["Al", 0.6552, 0.789, 0.7508], ["O", 0.8814, 0.3867, 0.8678], ["O", 0.5622, 0.4095, 0.8711], ["Ta", 0.3599, 0.736, 0.734], ["Al", 0.5912, 0.3026, 0.7349], ["Al", 0.4113, 0.0853, 0.8596], ["O", 0.3484, 0.1391, 0.7616], ["O", 0.5069, 0.2662, 0.6925], ["Al", 0.8106, 0.3473, 0.8226], ["O", 0.379, 0.8794, 0.455], ["O", 0.2628, 0.5408, 0.6346], ["Al", 0.8494, 0.7151, 0.6895], ["Al", 0.2161, 0.4937, 0.5846], ["O", 0.3632, 0.9484, 0.9781], ["O", 0.4152, 0.0155, 0.5524], ["O", 0.8777, 0.2562, 0.5853], ["O", 0.2559, 0.7846, 0.6929], ["Ta", 0.3958, 0.8756, 0.9249], ["Ta", 0.3633, 0.4567, 0.6681], ["O", 0.962, 0.5172, 0.9372], ["O", 0.4241, 0.2343, 0.8414], ["O", 0.7491, 0.019, 0.8653], ["O", 0.1287, 0.1276, 0.451], ["O", 0.653, 0.0648, 0.5933], ["Ta", 0.5606, 0.0607, 0.5329], ["O", 0.9884, 0.0906, 0.5542], ["O", 0.5099, 0.2388, 0.5371], ["O", 0.8476, 0.9104, 0.5577], ["O", 0.3835, 0.7389, 0.8867], ["O", 0.9174, 0.9081, 0.9091], ["O", 0.3027, 0.9873, 0.8374], ["O", 0.8801, 0.0349, 0.625], ["O", 0.2963, 0.3538, 0.7087], ["Al", 0.7315, 0.8099, 0.5362], ["O", 0.8901, 0.1012, 0.7103], ["Al", 0.7752, 0.9916, 0.7273], ["Ta", 0.4684, 0.5982, 0.8818], ["Al", 0.6855, 0.7336, 0.6268], ["O", 0.0637, 0.9617, 0.6732], ["O", 0.5199, 0.2844, 0.9518], ["Ta", 0.0177, 0.6694, 0.8282], ["Ta", 0.073, 0.8674, 0.8984], ["Al", 0.9308, 0.178, 0.7563], ["O", 0.6514, 0.6298, 0.9935], ["O", 0.2385, 0.1234, 0.6905], ["O", 0.6204, 0.623, 0.4521], ["O", 0.7142, 0.2302, 0.8298], ["O", 0.0376, 0.8465, 0.5994], ["O", 0.1624, 0.9744, 0.7611], ["Al", 0.5763, 0.4039, 0.9246], ["O", 0.0508, 0.5248, 0.4852], ["Ta", 0.8203, 0.1134, 0.5705]]}, "definitions": "The barrier for holes is the channel's valence edge less the insulator's, and that for electrons is the insulator's conduction edge less the channel's. By our own rule, the glass's valence edge passes over one filled level for every 20 anions, which in oxides usually puts it 0.2 to 0.7 eV under the highest, and with nitrogen can put it further. Its conduction edge passes over up to as many empty levels that are spread over fewer than ten atoms.", "run_times": ["r²SCAN and HSE06 on the channel's crystal in our DFT code (8 atoms): 44 s on 16 vCPUs (Intel Xeon).", "melt, quench and vibrations of the glass with PET-MAD, 6 runs (108 atoms): 1,697 to 1,790 s each on 4 vCPUs (AMD EPYC).", "r²SCAN relaxation of the glass in our DFT code, 6 runs (108 atoms): 125 to 575 s each on 16 vCPUs (AMD EPYC).", "levels of the glass in our DFT code, once with HSE06 and twice with dielectric-dependent PBE0, 6 runs (108 atoms): 189 to 618 s each on 16 vCPUs (AMD EPYC, Intel Xeon).", "melt and quench of the insulator on the channel with PET-MAD, 10 runs (236 atoms): 1,163 to 2,434 s each on 16 vCPUs (AMD EPYC).", "r²SCAN relaxation of the stack in our DFT code, 10 runs (236 atoms): 237 to 800 s each on 16 vCPUs (AMD EPYC, Intel Xeon)."]}